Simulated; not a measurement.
{"formula": "SrLaCoO4", "space_group": "I4mm", "property": "phonon spectrum", "method": {"name": "harmonic phonons by finite displacements in r²SCAN+U", "program": "The DFT code for the forces and phonopy 4.13 for the interpolation, with our own scripts for the force constants and sums", "known_error": "In our tests of r²SCAN on insulators without moments, the highest optical frequency at Γ, without any longitudinal shift, was typically 1.3% from the measured one (91 crystals) and the entropy at 298 K 1.2% (62), with nine in ten within about 6 and 4%, but one soft polar mode was 30% too low."}, "notes": ["The force constants are from frozen waves at 6 distinct wavevectors, on a superlattice that is at least 7 Å across.", "Its magnetic state has less symmetry than its space group, as has any distortion that comes with it, which can split modes, and where it makes two kinds of one named point, the softer is listed.", "The LO–TO splitting is from Born charges and ε∞ found by perturbation theory with r²SCAN+U.", "The optical frequencies at Γ are without the shift of the longitudinal modes.", "On a superlattice under 10 Å across the displacements may be off by 5% or more, since it has few of the long waves on which they rest.", "The sums over the modes are given whether or not the crystal survives to each temperature, and leave out anharmonicity and thermal expansion.", "An instability between the calculated wavevectors could be missed, as could a weak one to a uniform strain.", "The Debye temperature is that of a Debye spectrum with the same mean frequency, and can lie far from the usual one, which rests on the sound waves.", "The dispersion's lines are in the reciprocal axes of the conventional cell, and run from Γ up to the wave that doubles the primitive cell. A point with * is interpolated, which is least sure for the lowest branches, and can make a real mode imaginary. At ζ = 0 the longitudinal modes have their shift for that direction. On a superlattice under 10 Å across, a low mode with * can be off by half or more, as one was in our test of HfVGe.", "Wavevectors q are in the reciprocal axes of the conventional cell.", "The remaining notes are on the crystal's structure and ground state.", "In a compound of low-spin Fe, Co or Ni without moments, the gap in r²SCAN+U can be too wide as well as too narrow."], "values": {"has_imaginary_modes": false, "highest_frequency_cm-1": 749, "optical_frequencies_at_gamma_cm-1": [119, 119, 170, 170, 214, 232, 278, 278, 305, 305, 326, 361, 364, 364, 463, 509, 575, 575], "highest_longitudinal_frequency_at_gamma_cm-1": 691, "frequencies_at_zone_boundary_cm-1": {"q = (0, 0, 1)": [74, 74, 100, 100, 148, 169, 169, 189, 213, 258, 258, 316, 316, 325, 366, 366, 427, 513, 574, 574, 583], "q = (1/2, 0, 1/2)": [91, 116, 121, 139, 173, 189, 202, 212, 254, 290, 301, 322, 338, 360, 373, 405, 436, 476, 519, 575, 715], "q = (1/2, 1/2, 0)": [113, 118, 143, 152, 158, 164, 181, 193, 241, 263, 299, 301, 373, 382, 418, 432, 433, 439, 502, 649, 749]}, "dispersion_cm-1": {"(ζ, 0, 0)": {"ζ = 0": [0, 0, 0, 119, 121, 170, 213, 214, 232, 278, 280, 305, 306, 326, 361, 364, 440, 463, 509, 575, 691], "ζ = 1/4*": [72, 84, 117, 126, 142, 183, 198, 224, 249, 271, 286, 315, 325, 352, 367, 376, 449, 461, 512, 575, 704], "ζ = 1/2*": [91, 113, 116, 155, 169, 188, 202, 206, 253, 291, 307, 322, 340, 357, 373, 403, 444, 463, 524, 575, 715], "ζ = 3/4*": [89, 98, 109, 137, 173, 183, 193, 207, 238, 251, 273, 321, 324, 349, 370, 391, 424, 475, 530, 574, 681], "ζ = 1": [74, 74, 100, 100, 148, 169, 169, 189, 213, 258, 258, 316, 316, 325, 366, 366, 427, 513, 574, 574, 583]}, "(ζ, ζ, 0)": {"ζ = 0": [0, 0, 0, 119, 121, 170, 213, 214, 232, 278, 280, 305, 306, 326, 361, 364, 440, 463, 509, 575, 691], "ζ = 1/8*": [59, 75, 94, 116, 126, 195, 203, 227, 245, 259, 276, 297, 323, 347, 367, 370, 444, 460, 510, 581, 696], "ζ = 1/4*": [107, 114, 114, 137, 149, 192, 225, 238, 246, 259, 273, 279, 358, 371, 383, 395, 443, 453, 510, 603, 712], "ζ = 3/8*": [118, 119, 132, 148, 160, 186, 198, 203, 240, 264, 289, 299, 376, 382, 411, 421, 428, 446, 505, 634, 736], "ζ = 1/2": [113, 118, 143, 152, 158, 164, 181, 193, 241, 263, 299, 301, 373, 382, 418, 432, 433, 439, 502, 649, 749]}, "(0, 0, ζ)": {"ζ = 0": [0, 0, 0, 119, 119, 170, 170, 225, 234, 278, 278, 305, 305, 326, 364, 364, 456, 494, 575, 575, 595], "ζ = 1/4*": [24, 24, 45, 117, 117, 170, 170, 222, 231, 274, 274, 307, 307, 325, 364, 364, 451, 497, 575, 575, 593], "ζ = 1/2*": [46, 46, 88, 113, 113, 169, 169, 216, 223, 267, 267, 312, 312, 325, 365, 365, 440, 504, 574, 574, 589], "ζ = 3/4*": [65, 65, 105, 105, 126, 169, 169, 203, 215, 261, 261, 315, 315, 325, 366, 366, 431, 510, 574, 574, 585], "ζ = 1": [74, 74, 100, 100, 148, 169, 169, 189, 213, 258, 258, 316, 316, 325, 366, 366, 427, 513, 574, 574, 583]}}, "density_of_states": {"bin_width_cm-1": 40, "percent_of_modes": [0, 1, 10, 9, 10, 9, 9, 8, 4, 11, 7, 5, 4, 1, 3, 2, 1, 3, 1]}, "mean_frequency_cm-1": 311, "mean_frequency_by_element_cm-1": {"Sr": 156, "La": 144, "Co": 322, "O": 389}, "debye_temperature_of_the_mean_frequency_K": 597, "widest_gap_cm-1": 0, "zero_point_energy_meV_per_atom": 57.9, "vibrational_free_energy_meV_per_atom": {"50 K": 58, "100 K": 56, "200 K": 47, "298 K": 29, "600 K": -64, "1000 K": -244}, "vibrational_entropy_J_per_K_mol_atoms": {"50 K": 1.1, "100 K": 4.9, "200 K": 13.8, "298 K": 21.2, "600 K": 36.7, "1000 K": 49.0}, "isochoric_heat_capacity_J_per_K_mol_atoms": {"50 K": 2.9, "100 K": 8.8, "200 K": 16.7, "298 K": 20.3, "600 K": 23.6, "1000 K": 24.4}, "isochoric_specific_heat_at_298_K_J_per_g_K": 0.406, "mean_on_site_force_constant_N_per_m": {"Sr": 139, "La": 203, "Co": 406, "O": 164}, "rms_displacement_along_one_axis_at_298_K_Å": {"Sr": 0.068, "La": 0.062, "Co": 0.05, "O": 0.079}, "rms_displacement_along_one_axis_at_0_K_Å": {"Sr": 0.037, "La": 0.031, "Co": 0.033, "O": 0.057}, "rms_displacement_by_axis_at_298_K_Å": {"Sr": {"c": 0.06, "perpendicular to c": 0.072}, "La": {"c": 0.056, "perpendicular to c": 0.065}, "Co": {"c": 0.055, "perpendicular to c": 0.047}, "O": {"c": 0.078, "perpendicular to c": 0.079}}}, "structure": {"cell": {"a": 3.801, "c": 12.308}, "sites": [["Sr", "2a", 0, 0, 0], ["La", "2a", 0, 0, 0.2796], ["Co", "2a", 0, 0, 0.6351], ["O", "2a", 0, 0, 0.4755], ["O", "2a", 0, 0, 0.7988], ["O", "4b", 0, 0.5, 0.1454]], "relaxed_in": "r²SCAN+U (U = 2.3 eV on Co)", "starting_structure": "a calculated one from the Materials Project"}, "ground_state": {"method": "r²SCAN+U", "program": "dft", "energy_above_hull_meV_per_atom": 6, "magnetic_order": "none"}, "notes_on_the_results": {"notes": ["The zone's boundary is listed only where a wave doubles the cell. The softest mode there has 59% of its kinetic energy on La, 15% on Co, 15% on O and 11% on Sr, and moves the atoms mostly perpendicular to c. La moves furthest.", "The spectrum has no gap wider than 6 cm⁻¹.", "The remaining notes are on the crystal's structure and ground state.", "The crystal's relaxation began in space group Aea2 with 14 atoms in the primitive cell, and ended within 0.03 Å of the higher symmetry of space group I4mm.", "The crystal lies 6 meV per atom above another structure of this formula, one from our own calculations in space group C2/m."]}, "run_times": {"this_property": ["r²SCAN+U single point (14 atoms, 144 k-points): 37 s on 4 vCPUs (AMD EPYC).", "r²SCAN+U single point, 107 runs: from 6 s (14 atoms, 144 k-points) to 31 s (28 atoms, 72 k-points) on 16 vCPUs, summing to 28 min.", "r²SCAN+U DFPT permittivity and Born charges with their ground state (7 atoms, 192 k-points, further k-points of its own for the field's response): 33 s on 16 vCPUs (AMD EPYC).", "phonopy, phonon spectrum and thermal properties from given force constants (7 atoms): 2 s on 4 vCPUs (AMD EPYC).", "phonopy, phonon density of states from given force constants (7 atoms): 2 s on 4 vCPUs (AMD EPYC).", "phonopy, phonon dispersion from given force constants (7 atoms): 1 s on 4 vCPUs (AMD EPYC).", "Together these used 7.7 vCPU-hours."]}}